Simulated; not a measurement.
{"formula": "Ti3GeO7", "space_group": "P2_1/m", "property": "spin–orbit splittings at the band edges", "method": {"name": "r²SCAN with spin–orbit coupling", "program": "dft", "known_error": "In our tests on 11 semiconductors with no atom heavier than tellurium, r²SCAN's split-off energies were typically 5% under the measured ones (in Carrier and Wei, arXiv:cond-mat/0403409), while its gaps are usually too narrow, and its spin splittings have had only one test against measurement (Sakano et al., arXiv:1205.3005)."}, "notes": ["The bands, and so the gap, were made self-consistent with spin–orbit coupling, with no atom moved.", "The crystal has an inversion, which with time reversal keeps every level twofold, so no band's spins are split.", "Coordinates of k are in the reciprocal axes of the conventional cell.", "The remaining notes are on the crystal's structure and ground state.", "In our tests on oxides, the gap in r²SCAN with a U missed measured ones by 0.5 eV on average, and was about as often too wide as too narrow."], "values": {"r²SCAN_gap_without_the_coupling_eV": 2.05, "r²SCAN_gap_with_the_coupling_eV": 2.04, "valence_top_at": "near k = (0.5, 0.47, 0)", "conduction_bottom_at": "zone-boundary point k = (0.5, 0, 0)", "valence_spin_splitting_meV": 0, "valence_spin_splitting_coefficient_α_eV_Å": 0, "conduction_spin_splitting_meV": 0, "conduction_spin_splitting_coefficient_α_eV_Å": 0}, "structure": {"cell": {"a": 6.537, "b": 3.753, "c": 10.677, "beta": 96.82}, "sites": [["Ti", "2e", 0.0502, 0.25, 0.3936], ["Ti", "2e", 0.193, 0.25, 0.0642], ["Ti", "2e", 0.7417, 0.25, 0.1603], ["Ge", "2e", 0.4714, 0.25, 0.6206], ["O", "2e", 0.0639, 0.25, 0.2171], ["O", "2e", 0.2438, 0.25, 0.8803], ["O", "2e", 0.3475, 0.25, 0.4555], ["O", "2e", 0.4539, 0.25, 0.1275], ["O", "2e", 0.7451, 0.25, 0.334], ["O", "2e", 0.8565, 0.25, 0.9827], ["O", "2e", 0.9681, 0.25, 0.5738]], "relaxed_in": "r²SCAN+U (U = 1.4 eV on Ti)", "starting_structure": "a guess, made by putting other elements into another crystal's structure, and relaxing or resizing it with learned potentials"}, "ground_state": {"method": "r²SCAN+U", "program": "dft", "energy_above_hull_meV_per_atom": 83, "magnetic_order": "none"}, "notes_on_the_results": {"notes": ["Without the coupling, neither edge is a threefold level that lies clear of the other bands, so no split-off energy is given."]}, "run_times": {"this_property": ["r²SCAN single point (22 atoms, 36 k-points): 11 s on 4 vCPUs (AMD EPYC).", "r²SCAN single point (22 atoms, 150 k-points): 11 s on 16 vCPUs (AMD EPYC).", "r²SCAN single point with band energies, 2 runs (22 atoms, 36 k-points): 9 s (bands at 101 k-points) and 9 s (bands at 51 k-points) on 16 vCPUs (AMD EPYC).", "r²SCAN single point with band energies (22 atoms, 36 k-points, bands at 24 k-points): 15 s on 4 vCPUs (AMD EPYC).", "r²SCAN+SOC single point with band energies (22 atoms, 36 k-points, with a search for the band edges over many further k-points): 18 s on 16 vCPUs (AMD EPYC).", "Together these used 14 vCPU-minutes."]}}